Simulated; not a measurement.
{"material": "amorphous La₀.₉Mg₀.₁O₁.₄₅ on 4H-SiC", "family": "amorphous insulators on GaN and silicon carbide", "design": {"channel": "4H-SiC", "host": "La", "guest": "Mg", "share": 0.1, "nitrogen": 0}, "what": "one cell of amorphous La₀.₉Mg₀.₁O₁.₄₅", "formula": "La34Mg4O55", "method": "Quenched from the melt with the learned potential PET-MAD, which also gave the vibrations, and relaxed with its cell in r²SCAN (our DFT code). The gap with vibrations is from one snapshot, so its difference from the gap at rest is noisy. A gap is at Γ. It passes over one filled level for every 20 anions, and up to as many empty ones that are spread over fewer than ten atoms. The optical permittivity is from r²SCAN in VASP.", "check_against_measurements": {"summary": "Barriers for holes were compared with 18 photoemission values from three groups, mostly of simple oxides on GaN. A change of insulator within one group's values was 0.63 eV off, against 1.03 eV for predicting no change, but among the metal oxides alone it was hardly better than predicting no change. Barriers for electrons failed the same check (1.6 eV off, no better than no change), and oxynitrides, the interface's own dipole and the other properties are unchecked.", "properties": {"barrier for holes": {"bar": "missed, with an error in a change of 0.63 eV, where 0.5 was allowed and predicting no change gives 1.03", "least_change_taken_as_resolved": "0.65 eV"}}, "failed": {"barrier for electrons": "an error in a change of 1.63 eV, against a bar of 0.50 and 1.60 for predicting no change"}}, "known_limit": "Against 12 measured cases on GaN and SiC, ten of this method's conduction edges were within about 0.8 eV, as often high as low. MgO's was about 3 eV too low, and that of an oxide of Al and Ti 1.5 eV too high. So a change in the barrier for electrons between insulators was no better than predicting none.", "caveats": ["By our own rule, a cell is partly crystallised if its cations' strongest Bragg peak is over half a perfect crystal's. Glassy ones have 0.15 to 0.4 of it, and some lie between.", "The hybrid's gaps of these glasses can miss those of real films by about 2 eV either way. Silica's is 9.9 eV against a measured 8.9 (Afanas'ev and Stesmans, 2000), and MgO's barriers on GaN are 2.3 eV for holes and 0.1 for electrons, against a measured 1.2 and 2.8 (Supardan and colleagues, 2019)."], "quench_ps": 13.8, "partly_crystallised": true, "density_g_cm3": 5.895, "optical_permittivity_zz": 4.119, "gap_ev": {"r2scan": 3.669, "hse06": 4.639, "dielectric_dependent_pbe0": 5.311, "dielectric_dependent_pbe0_with_vibrations": 4.995}, "cations": {"La": {"anions_around": 6.206, "median_bond_angstrom": 2.452}, "Mg": {"anions_around": 4.0, "median_bond_angstrom": 1.974}}, "largest_force_left_ev_angstrom": 0.053, "structure_from_learned_potential": {"lattice_angstrom": [[11.678, 0.0, 0.0], [0.0, 11.678, 0.0], [0.0, 0.0, 11.678]], "sites_fractional": [["La", 0.1411, 0.485, 0.1871], ["La", 0.0218, 0.9837, 0.439], ["O", 0.9454, 0.5004, 0.2725], ["La", 0.1486, 0.9388, 0.1628], ["O", 0.85, 0.405, 0.5533], ["O", 0.7264, 0.6492, 0.8447], ["O", 0.4715, 0.2905, 0.2975], ["La", 0.2616, 0.714, 0.6841], ["O", 0.1856, 0.1008, 0.8413], ["La", 0.6069, 0.2136, 0.8736], ["O", 0.2055, 0.5702, 0.3717], ["O", 0.0952, 0.8151, 0.3077], ["La", 0.7006, 0.9267, 0.3977], ["Mg", 0.1434, 0.7237, 0.4393], ["O", 0.6849, 0.2238, 0.676], ["O", 0.4704, 0.6327, 0.8806], ["O", 0.1274, 0.3245, 0.3531], ["O", 0.4925, 0.55, 0.3795], ["O", 0.2209, 0.3472, 0.8528], ["O", 0.3153, 0.04, 0.626], ["La", 0.3357, 0.4527, 0.4792], ["O", 0.9946, 0.6503, 0.4706], ["La", 0.6187, 0.5661, 0.9889], ["O", 0.2829, 0.3445, 0.1525], ["La", 0.3915, 0.4578, 0.7978], ["O", 0.8805, 0.852, 0.4308], ["La", 0.7655, 0.4677, 0.7336], ["O", 0.8357, 0.121, 0.8877], ["O", 0.0357, 0.3338, 0.0466], ["Mg", 0.2777, 0.9282, 0.5072], ["La", 0.7085, 0.5012, 0.4063], ["La", 0.0328, 0.4621, 0.4837], ["La", 0.8502, 0.462, 0.1014], ["La", 0.8897, 0.7377, 0.9363], ["O", 0.6922, 0.5933, 0.5826], ["O", 0.3284, 0.0863, 0.1242], ["La", 0.5286, 0.7146, 0.5346], ["O", 0.4228, 0.2258, 0.7713], ["O", 0.1275, 0.8572, 0.5766], ["La", 0.5062, 0.1451, 0.5912], ["La", 0.2862, 0.1947, 0.3038], ["La", 0.862, 0.7266, 0.6015], ["O", 0.2219, 0.8459, 0.8345], ["O", 0.7363, 0.6827, 0.3449], ["O", 0.744, 0.8921, 0.9154], ["La", 0.0778, 0.9592, 0.7458], ["O", 0.6406, 0.4152, 0.1405], ["O", 0.3174, 0.8404, 0.1459], ["O", 0.5834, 0.4114, 0.8583], ["O", 0.8541, 0.4004, 0.9025], ["O", 0.3102, 0.7619, 0.48], ["La", 0.648, 0.223, 0.2329], ["La", 0.3229, 0.7168, 0.9823], ["Mg", 0.902, 0.2528, 0.9627], ["O", 0.8801, 0.0932, 0.3511], ["O", 0.2966, 0.5874, 0.1353], ["O", 0.2362, 0.5898, 0.8411], ["O", 0.958, 0.8713, 0.0853], ["O", 0.7771, 0.3204, 0.3432], ["La", 0.4513, 0.4542, 0.1931], ["La", 0.9219, 0.7178, 0.2723], ["La", 0.9658, 0.243, 0.2494], ["La", 0.2074, 0.2191, 0.0115], ["Mg", 0.654, 0.7349, 0.2068], ["O", 0.572, 0.0288, 0.7674], ["O", 0.9408, 0.5806, 0.7358], ["O", 0.5191, 0.6656, 0.1384], ["O", 0.7769, 0.6564, 0.1009], ["O", 0.5254, 0.8247, 0.3621], ["O", 0.9181, 0.8495, 0.7588], ["O", 0.824, 0.2269, 0.1104], ["O", 0.3576, 0.2615, 0.524], ["La", 0.8029, 0.0075, 0.0634], ["La", 0.3668, 0.7147, 0.2889], ["La", 0.7784, 0.0069, 0.7398], ["La", 0.4841, 0.9621, 0.1223], ["O", 0.6023, 0.1147, 0.0562], ["O", 0.4032, 0.5632, 0.6291], ["O", 0.6866, 0.8494, 0.6049], ["O", 0.639, 0.1158, 0.4391], ["O", 0.0098, 0.5844, 0.0284], ["O", 0.6843, 0.9055, 0.1943], ["La", 0.369, 0.9948, 0.8127], ["La", 0.8082, 0.2127, 0.5155], ["O", 0.948, 0.0726, 0.6144], ["La", 0.5903, 0.8025, 0.8127], ["O", 0.4595, 0.8757, 0.9497], ["La", 0.2295, 0.234, 0.6831], ["La", 0.0659, 0.4828, 0.862], ["O", 0.1817, 0.4216, 0.6139], ["O", 0.4297, 0.8161, 0.6911], ["O", 0.0986, 0.1263, 0.1714], ["O", 0.2201, 0.017, 0.3752]]}, "structure_after_r2scan": {"lattice_angstrom": [[11.732, 0.116, -0.227], [0.116, 11.916, -0.13], [-0.227, -0.13, 11.492]], "sites_fractional": [["La", 0.14, 0.4899, 0.1771], ["La", 0.022, 0.9655, 0.4604], ["O", 0.9499, 0.5329, 0.2817], ["La", 0.1478, 0.9418, 0.1728], ["O", 0.9305, 0.368, 0.6257], ["O", 0.7138, 0.6345, 0.8444], ["O", 0.4769, 0.2825, 0.2862], ["La", 0.2394, 0.7177, 0.6719], ["O", 0.2076, 0.1021, 0.8196], ["La", 0.6085, 0.2255, 0.8872], ["O", 0.2151, 0.5642, 0.3532], ["O", 0.0878, 0.8114, 0.311], ["La", 0.6923, 0.9162, 0.4046], ["Mg", 0.1558, 0.7053, 0.4163], ["O", 0.689, 0.2725, 0.6692], ["O", 0.4721, 0.6284, 0.876], ["O", 0.122, 0.3239, 0.3564], ["O", 0.4938, 0.5563, 0.3737], ["O", 0.2154, 0.342, 0.8484], ["O", 0.3658, 0.0511, 0.5902], ["La", 0.3453, 0.4591, 0.4717], ["O", 0.0604, 0.658, 0.5396], ["La", 0.6163, 0.5524, 0.992], ["O", 0.2638, 0.3323, 0.1528], ["La", 0.3756, 0.4595, 0.7986], ["O", 0.8777, 0.8412, 0.4397], ["La", 0.7739, 0.4579, 0.7244], ["O", 0.8161, 0.1177, 0.8932], ["O", 0.0178, 0.3379, 0.0209], ["Mg", 0.2895, 0.9358, 0.4936], ["La", 0.6961, 0.5158, 0.3707], ["La", 0.0381, 0.4609, 0.488], ["La", 0.8556, 0.4584, 0.1097], ["La", 0.8856, 0.7223, 0.9292], ["O", 0.7179, 0.5745, 0.5669], ["O", 0.3084, 0.0846, 0.1309], ["La", 0.5217, 0.7132, 0.5397], ["O", 0.4267, 0.2645, 0.7429], ["O", 0.1616, 0.9119, 0.6089], ["La", 0.5217, 0.1734, 0.5824], ["La", 0.2922, 0.1997, 0.3117], ["La", 0.8659, 0.7169, 0.6041], ["O", 0.2172, 0.8426, 0.8406], ["O", 0.7274, 0.6984, 0.3353], ["O", 0.7431, 0.8845, 0.9151], ["La", 0.0713, 0.9639, 0.777], ["O", 0.6546, 0.4294, 0.1789], ["O", 0.3146, 0.8407, 0.1441], ["O", 0.499, 0.3889, 0.9599], ["O", 0.7711, 0.3814, 0.9209], ["O", 0.3041, 0.7662, 0.4694], ["La", 0.6649, 0.2278, 0.2494], ["La", 0.3268, 0.7218, 0.9745], ["Mg", 0.8802, 0.2508, 0.9661], ["O", 0.9048, 0.0926, 0.3594], ["O", 0.3017, 0.5746, 0.1198], ["O", 0.225, 0.592, 0.8344], ["O", 0.9469, 0.8571, 0.0918], ["O", 0.8092, 0.3311, 0.3702], ["La", 0.4416, 0.4223, 0.154], ["La", 0.9136, 0.7323, 0.254], ["La", 0.9789, 0.2217, 0.2498], ["La", 0.1908, 0.21, 0.9997], ["Mg", 0.6579, 0.7439, 0.1858], ["O", 0.5752, 0.0602, 0.7623], ["O", 0.928, 0.5868, 0.7602], ["O", 0.52, 0.6815, 0.1216], ["O", 0.7763, 0.6508, 0.0966], ["O", 0.5146, 0.8341, 0.3751], ["O", 0.9182, 0.8396, 0.7585], ["O", 0.8219, 0.2345, 0.1239], ["O", 0.3559, 0.2674, 0.4998], ["La", 0.806, 0.0035, 0.0657], ["La", 0.3814, 0.7059, 0.2758], ["La", 0.7692, 0.9922, 0.7416], ["La", 0.4767, 0.9732, 0.1188], ["O", 0.5995, 0.1224, 0.0666], ["O", 0.4037, 0.5709, 0.6245], ["O", 0.6811, 0.8335, 0.6173], ["O", 0.6613, 0.1153, 0.4412], ["O", 0.0068, 0.5766, 0.0267], ["O", 0.6825, 0.9094, 0.1949], ["La", 0.3756, 0.9857, 0.7781], ["La", 0.832, 0.2142, 0.5351], ["O", 0.9343, 0.0573, 0.6297], ["La", 0.5879, 0.7871, 0.8221], ["O", 0.46, 0.8857, 0.9443], ["La", 0.24, 0.2366, 0.6653], ["La", 0.0697, 0.4781, 0.8502], ["O", 0.1991, 0.426, 0.6103], ["O", 0.424, 0.812, 0.6899], ["O", 0.0498, 0.1025, 0.1001], ["O", 0.1989, 0.0267, 0.366]]}, "run_times": ["r²SCAN and HSE06 on the channel's crystal in our DFT code (8 atoms): 8 s on 16 vCPUs (Intel Xeon).", "melt, quench and vibrations of the glass with PET-MAD, 6 runs (93 atoms): 1,306 to 1,490 s each on 4 vCPUs (AMD EPYC, Intel Xeon).", "r²SCAN relaxation of the glass in our DFT code, 6 runs (93 atoms): 139 to 777 s each on 16 vCPUs (AMD EPYC).", "levels of the glass in our DFT code, once with HSE06 and twice with dielectric-dependent PBE0, 6 runs (93 atoms): 249 to 1,548 s each on 16 vCPUs (AMD EPYC, Intel Xeon).", "melt and quench of the insulator on the channel with PET-MAD, 10 runs (268 atoms): 1,002 to 2,963 s each on 16 vCPUs (AMD EPYC).", "r²SCAN relaxation of the stack in our DFT code, 10 runs (364 atoms): 215 to 631 s each on 16 vCPUs (AMD EPYC, Intel Xeon)."]}